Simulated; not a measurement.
{"formula": "SrTiO3", "space_group": "Pm-3m", "property": "point defect", "of": {"defect": "interstitial H"}, "method": {"name": "HSE06 supercell at one k-point, with the atoms relaxed from where r²SCAN left them after a search in PBEsol, and corrected for its size, with r²SCAN's changes of energy in a larger supercell of 130 atoms", "program": "VASP 6.6.1, with our DFT code for the band gap and the permittivities, and pydefect 0.10.1 for the correction", "known_error": "Hydrogen's levels were 0.09 eV from measured ones on average in eight semiconductors, though in wide gaps it came out deep where a shallow state is also seen; those tests had no larger supercell and no relaxation in the hybrid."}, "notes": ["Charges from +1 to −1 were calculated, in a supercell of 60 atoms whose images lie 9.6 Å apart. There, at one mean-value k-point, away from Γ, VASP relaxed ten defect structures with PBEsol, and then, with r²SCAN, the best at each charge that the defect held. A relaxation stops, often at its first step in the second functional, once it is predicted to gain under 4 meV more in the first or 8 meV in the second, and that gain is counted. One that runs out of steps may have up to 50 meV left. The size correction (after Kumagai and Oba) uses a static permittivity taken as over 200. In our DFT code's perturbation theory with r²SCAN a polar vibration is imaginary, at 87i cm⁻¹, so the crystal has no static permittivity of its own, and that vibration is taken as real and very soft.", "Only its likeliest places were calculated, so a lower one may have been missed. Only the nearest neighbours are listed, so longer bonds may be left out.", "A shallow level's depth isn't the hybrid's own, since the model takes its mass and permittivity from the study in r²SCAN. In such a compound of Ti, HSE06's gap may be too wide as well as too narrow, and the levels' depths err with it.", "The remaining notes are on the crystal's structure and ground state.", "The gap in r²SCAN is typically 20 to 30% too narrow, by our tests."], "caution": "Some of these results are doubtful; see the notes after them.", "values": {"host_band_gap_eV": 3.34, "stable_charges": [1, 0], "transition_levels": [{"charges": "+1/0", "above_valence_band_eV": 3.34, "below_conduction_band_eV": 0.0, "kind": "shallow donor"}]}, "structure": {"cell": {"a": 3.907}, "sites": [["Sr", "1a", 0, 0, 0], ["Ti", "1b", 0.5, 0.5, 0.5], ["O", "3c", 0, 0.5, 0.5]], "relaxed_in": "r²SCAN", "starting_structure": "a measured one from the Crystallography Open Database"}, "ground_state": {"method": "r²SCAN", "program": "our DFT code", "energy_above_hull_meV_per_atom": 0, "magnetic_order": "none"}, "notes_on_the_results": {"notes": ["The perfect crystal gains by a distortion that a defect or a carrier set off in another calculation, so it is probably unstable at 0 K, and these numbers are for the undistorted form.", "VASP then relaxed the perfect cell and three of the defect's structures in HSE06, on the same lattice. The perfect cell's atoms hardly moved. The valence-band top is the perfect cell's highest level, moved by r²SCAN's step from its k-point to the true top, and the gap of 3.3 eV is HSE06's by our DFT code.", "With r²SCAN, VASP also relaxed the states that are stable or nearly so in a larger supercell, of 130 atoms whose images lie 12.4 Å apart, and corrected them likewise. That changed their energies by −0.07 eV at +1. HSE06 wasn't run in that cell, and its energies at those charges are given the same changes.", "As the Fermi level rises through the gap, the defect's charge goes from +1 to 0. (+1/0) is shallow: no deeper state of its electron was found, and a hydrogen-like model with a calculated band mass of 0.9 free-electron masses binds it by under 0.01 eV. No negative state was found to be stable in the gap.", "Counting from the valence-band top, the study from r²SCAN's energies, in the same gap, has (+1/0) shallow, under 0.01 eV from the conduction-band bottom by a hydrogen-like model.", "At a charge of +1, it has 1 O at 0.97 Å.", "In HSE06 some of the charge is in a band at a charge of 0, so that state is left out.", "The defect's own relaxation in HSE06 gained 0.03 eV at +1 and 0.03 eV at −1.", "From H₂ gas at 1000 K and 1 bar, whatever else that would form, H⁺ costs −1.41 eV with the Fermi level at the valence-band top.", "These further numbers aren't settled. A state at a charge of 0 isn't counted, since some of the charge is in a band. If it is counted, then by HSE06's own states, at +1, 0 and −1, (+1/0) lies 0.24 eV inside the conduction band. The energy of so spread an electron depends on the cell. At its one k-point, the perfect crystal's lowest empty level lies 0.37 eV above the conduction-band bottom, and the electron gains up to 0.18 eV by exchange with itself."]}, "run_times": {"this_property": ["Our DFT code, r²SCAN single point (5 atoms, 128 k-points): 6 s on 4 vCPUs (Intel Xeon Platinum 8259CL).", "Our DFT code, HSE06 single point (5 atoms, 128 k-points): 5 s on 16 vCPUs (AMD EPYC).", "Our DFT code, r²SCAN single point with band energies (5 atoms, 500 k-points, bands at 4 k-points): 4 s on 4 vCPUs (AMD EPYC).", "Our DFT code, r²SCAN DFPT Γ-point phonons, permittivity and Born charges with their ground state (5 atoms, 256 k-points, 256-point k-mesh for the density and further k-points of its own for the field's response): 16 s on 4 vCPUs (Intel Xeon 6975P-C).", "pydefect, finite-size charge corrections, 15 runs: 2 to 3 s each on 4 vCPUs, summing to 35 s.", "Its runs, timed or not, include those on the perfect crystal, and the semilocal search for the defect's structures."]}}